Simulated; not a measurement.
{"formula": "K2Pb(SeO3)2", "space_group": "R-3m", "property": "Bader charges", "method": {"name": "r²SCAN, with Bader's analysis of the density", "program": "our DFT code", "known_error": "In our tests on over 100 crystals, our DFT code's and VASP's mean charges of an element differed by 0.01 e in the median, and by about 0.3 e at most, in perchlorates, where our DFT code's match a calculation with all the electrons."}, "notes": ["A Bader charge is not an oxidation state: in a salt it's usually smaller, and in an alloy it also counts how the atoms share the space.", "Our own script averages the atoms' charges, and gives any maximum of the density on a bond between two like atoms of a non-metal or metalloid to those atoms.", "The values leave out spin–orbit coupling.", "The remaining notes are on the crystal's structure and ground state.", "The gap in r²SCAN is typically 20 to 30% too narrow, by our tests.", "With spin–orbit coupling a gap in r²SCAN is usually too narrow, so it needn't be nearer the real one than the gap without."], "values": {"mean_charges_e": {"K": 0.89, "Pb": 1.43, "Se": 1.94, "O": -1.18}, "mean_basin_volumes_Å3": {"K": 20.1, "Pb": 21.8, "Se": 17.5, "O": 16.8}}, "structure": {"cell": {"a": 5.873, "c": 19.876}, "sites": [["K", "6c", 0, 0, 0.1961], ["Pb", "3a", 0, 0, 0], ["Se", "6c", 0, 0, 0.3863], ["O", "18h", 0.1519, 0.8481, 0.5784]], "relaxed_in": "r²SCAN", "starting_structure": "a calculated one, made by putting other elements into a structure from the Materials Project or the Crystallography Open Database and relaxing it with the learned potential PET-OMat"}, "ground_state": {"method": "r²SCAN", "program": "our DFT code", "energy_above_hull_meV_per_atom": 19, "magnetic_order": "none"}, "run_times": {"this_property": ["Our DFT code, r²SCAN single point with Bader charges (11 atoms, 200 k-points): 15 s on 4 vCPUs (Intel Xeon)."]}}